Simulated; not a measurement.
{"formula": "OsBr4", "space_group": "Pbca", "property": "band gap", "method": {"name": "HSE06, without phonons or spin–orbit coupling", "program": "dft", "known_error": "In our one test on a magnet of a 4d or 5d metal HSE06's gap was about 2 eV wider than the measured one, and in 44 magnetic insulators of 3d metals it missed by 0.7 eV on average."}, "notes": ["HSE06 with spin–orbit coupling isn't set up here for magnets.", "Spin–orbit coupling, which is left out, may change this gap.", "Coordinates of k are in the reciprocal axes of the conventional cell.", "The remaining notes are on the crystal's structure and ground state.", "A real form can lie above another if it is made at high pressure or temperature. DFT can also misrank two forms, as r²SCAN puts rutile above anatase, and hcp Co above bcc.", "The ground state's band edges weren't searched for again with spin–orbit coupling, so its gap with that may be too wide. The ground state's two gaps alone don't show whether spin–orbit coupling has inverted the bands.", "The magnetic orders were compared without spin–orbit coupling, which is strong on Os, and can change which is lowest.", "r²SCAN+rVV10 can choose the wrong magnetic order, or give one to a crystal that really has none."], "caution": "The crystal's structure or ground state is in some doubt; see the notes after the results.", "values": {"band_gap_eV": 0.96, "gap_type": "indirect, but nearly direct", "valence_top_at": "Γ", "conduction_bottom_at": "zone-boundary point k = (0, 0.5, 0)", "least_direct_gap_eV": 0.97, "least_direct_gap_at": "Γ", "band_gap_with_spin_orbit_eV": null}, "structure": {"cell": {"a": 6.308, "b": 12.013, "c": 14.589}, "sites": [["Os", "8c", 0.0887, 0.1318, 0.1819], ["Br", "8c", 0.0583, 0.7539, 0.4294], ["Br", "8c", 0.0749, 0.7447, 0.1889], ["Br", "8c", 0.2364, 0.5146, 0.3096], ["Br", "8c", 0.2457, 0.0075, 0.0693]], "relaxed_in": "r²SCAN+rVV10", "starting_structure": "a calculated one from the Materials Project"}, "ground_state": {"method": "r²SCAN+rVV10", "program": "dft", "energy_above_hull_meV_per_atom": 32, "band_gap_eV": 0.18, "band_gap_with_spin_orbit_eV": 0.17, "magnetic_order": "antiferromagnetic"}, "notes_on_the_results": {"notes": ["At their nearest, the two edges' k-points lie 0.26 Å⁻¹ apart.", "The remaining notes are on the crystal's structure and ground state.", "The crystal lies 32 meV per atom above another structure of this formula, one built by analogy with a form of OsCl₄, in space group Cmmm.", "By the formula's charges, its Os has four 5d electrons, and in an octahedron spin–orbit coupling usually leaves such an ion with no moment (J = 0). So the real crystal may well have no moments on Os, and no order of them. In our tests K₂OsBr₆ and Ba₂YIrO₆ kept their moments even with the coupling, though both are really non-magnetic (Warzanowski et al., doi:10.1103/PhysRevB.108.125120, 2023; and Hammerath et al., arXiv:1707.06027, 2017)."]}, "run_times": {"this_property": ["HSE06 single point with band energies, 5 runs (40 atoms, 6 k-points, spin-polarised): from 1.7 min (bands at 7 k-points) to 2.7 min (bands at 8 k-points) on 32 vCPUs (AMD EPYC), summing to 10 min.", "PBEsol+U single point, 2 runs (40 atoms, 4 k-points, spin-polarised): 18 to 40 s each on 4 vCPUs (AMD EPYC).", "PBEsol+U search for the lowest filling of the orbitals (40 atoms, 4 k-points, spin-polarised, light settings): 7.1 min on 4 vCPUs (AMD EPYC).", "Together these used 6.1 vCPU-hours."]}}